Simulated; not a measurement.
{"formula": "NiFeGaO4", "space_group": "P4_122", "property": "dielectric response", "method": {"name": "r²SCAN+U (U = 2.4 eV on Ni and 2.5 eV on Fe) finite displacements for the vibrations and the Born charges, by forces and Berry phases, and HSE06 perturbation theory for the electronic permittivity, at 0 K, in its magnetic order and averaged over that order's domains", "program": "dft", "known_error": "In our tests of this method on magnetic insulators in which HSE06 gave a value, most of them with a U, the electronic permittivity was typically 5% from the measured one (12 crystals, whose mean errors reached 10%), and the static one typically 7% (15, many measured at room temperature, whose mean errors reached 21%)."}, "notes": ["Perturbation theory here doesn't take r²SCAN with spin, so the electronic permittivity is HSE06's, on the same structure.", "The indices and the reflectance, at normal incidence, hold well below the gap and above the vibrations, and the polarisability is by Clausius and Mossotti's relation. A single permittivity is a mean over directions, and the single index and the reflectance follow from the mean electronic permittivity. The principal indices are listed lowest first, and the birefringence is their spread.", "Tensors have x along a and y in the plane of a and b, and a Born tensor is that of the atom at its site's listed position, with a row for each direction of the field. An element's sites are numbered in the structure's order.", "The listed frequencies are harmonic, at Γ and transverse, with each degenerate set given once. Stability away from Γ wasn't calculated.", "The static permittivity is for a cell that keeps its shape, so it leaves out any part from a piezoelectric strain.", "The remaining notes are on the crystal's structure and ground state.", "In our tests on oxides, the gap in r²SCAN with a U missed measured ones by 0.5 eV on average, and was about as often too wide as too narrow.", "r²SCAN+U can choose the wrong magnetic order, or give one to a crystal that really has none."], "structure": {"cell": {"a": 5.891, "c": 8.324}, "sites": [["Ni", "4a", 0, 0.2459, 0], ["Fe", "4b", 0.5, 0.2397, 0], ["Ga", "4c", 0.2518, 0.2518, 0.375], ["O", "8d", 0.0078, 0.2546, 0.7519], ["O", "8d", 0.2558, 0.4896, 0.993]], "relaxed_in": "r²SCAN+U (U = 2.4 eV on Ni and 2.5 eV on Fe)", "starting_structure": "a guess, made by putting other elements into another crystal's structure, and relaxing or resizing it with learned potentials"}, "values": {"static_permittivity": 11.6, "electronic_permittivity": 4.47, "ionic_permittivity": 7.11, "refractive_index": 2.11, "principal_refractive_indices": [2.107, 2.116, 2.116], "birefringence": 0.009, "reflectance_below_the_gap": 0.128, "electronic_polarisability_Å3_per_formula_unit": 9.24, "static_permittivity_tensor": [[11.6, 0, 0], [0, 11.6, 0], [0, 0, 11.6]], "electronic_permittivity_tensor": [[4.48, 0, 0], [0, 4.48, 0], [0, 0, 4.44]], "born_charges_e": [{"site": "Ni", "mean": 1.86, "tensor": [[2.02, 0, -0.17], [0, 1.67, 0], [-0.14, 0, 1.88]]}, {"site": "Fe", "mean": 3.59, "tensor": [[3.68, 0, 0.36], [0, 3.53, 0], [0.39, 0, 3.55]]}, {"site": "Ga", "mean": 3.22, "tensor": [[3.23, -0.06, 0.17], [-0.06, 3.23, -0.17], [-0.11, 0.11, 3.21]]}, {"site": "O1", "mean": -2.11, "tensor": [[-2.47, -0.26, -0.33], [-0.2, -1.94, 0.02], [-0.36, 0.01, -1.93]]}, {"site": "O2", "mean": -2.22, "tensor": [[-1.9, 0.16, -0.05], [0.22, -2.37, -0.32], [-0.05, -0.28, -2.39]]}], "infrared_active_frequencies_cm-1": [142, 156, 172, 175, 181, 186, 196, 207, 229, 247, 289, 323, 329, 337, 344, 347, 375, 391, 396, 399, 401, 428, 451, 491, 500, 555, 584, 605, 606, 678, 686], "permittivity_that_each_adds": [0.0, 0.03, 0.0, 0.29, 0.23, 0.21, 0.08, 0.01, 0.01, 0.02, 0.04, 0.36, 0.0, 0.05, 0.21, 0.46, 1.5, 1.97, 0.0, 0.28, 0.17, 0.0, 0.0, 0.0, 0.17, 0.22, 0.63, 0.0, 0.14, 0.0, 0.02], "other_optical_frequencies_cm-1": [126, 132, 144, 158, 174, 204, 221, 226, 239, 296, 302, 335, 341, 357, 379, 389, 395, 409, 413, 481, 485, 488, 515, 530, 568, 582, 589, 625, 693, 721], "highest_polar_longitudinal_frequency_cm-1": 716}, "ground_state": {"method": "r²SCAN+U", "program": "dft", "energy_above_hull_meV_per_atom": 16, "magnetic_order": "antiferromagnetic"}, "notes_on_the_results": {"notes": ["Of the 7.11 that the ions add to the mean permittivity, 1.97 comes from the vibration at 391 cm⁻¹ (kinetic energy 74% O and 12% Ni), 1.50 from that at 375 cm⁻¹ (72% O, 13% Ni and 12% Fe) and 0.63 from that at 584 cm⁻¹ (90% O). The lowest vibration that adds 0.1 or more is at 175 cm⁻¹ (52% Ga, 28% Ni and 15% O), and adds 0.29. The polar vibrations' mean frequency, weighted by what each adds and taken over inverse squares, is 329 cm⁻¹.", "The lowest optical vibration's kinetic energy is 44% Ga, 30% Fe, 14% O and 12% Ni, and the highest one's 100% O.", "For comparison, the crystal was relaxed again and calculated wholly in PBEsol, with a U of 3.5 eV on Fe and 6.2 eV on Ni. Its volume there is 0.1% larger. Its gap on the k-mesh is then 1.61 eV. That gives a mean electronic permittivity of 5.41 and a static one of 13.1, with the lowest vibration at 120 cm⁻¹. That relaxation, and any run in PBEsol with phonons or Berry phases, count in this record's times, but not in its values."]}, "run_times": {"this_property": ["r²SCAN+U finite-difference Γ-point phonons with their ground state (56 atoms, 36 k-points, spin-polarised): 32 min on 16 vCPUs (AMD EPYC).", "r²SCAN+U single point with Berry-phase polarisation, 43 runs (56 atoms, 4×4×4 k-mesh, spin-polarised): 78 s to 5.0 min each on 16 vCPUs, summing to 1.8 h.", "HSE06 single point (56 atoms, 3×3×3 k-mesh, spin-polarised): 4.2 min on 16 vCPUs (Intel Xeon).", "HSE06 DFPT permittivity and Born charges with their ground state (56 atoms, 3×3×3 k-mesh, further k-points of its own for the field's response, spin-polarised): 33 min on 32 vCPUs (AMD EPYC).", "PBEsol+U single point, 2 runs (56 atoms, spin-polarised): 18 s (3×3×3 k-mesh) and 1.7 min (96 k-points) on 16 vCPUs.", "PBEsol+U relaxation (56 atoms, 3×3×3 k-mesh, spin-polarised, 5 steps): 20 s on 16 vCPUs (AMD EPYC).", "PBEsol+U single point with band energies, 2 runs (56 atoms, 96 k-points, spin-polarised): 83 s (bands at 42 k-points) and 2.5 min (bands at 5 k-points) on 16 vCPUs.", "PBEsol+U DFPT Γ-point phonons, permittivity and Born charges with their ground state (56 atoms, 36 k-points, further k-points of its own for the field's response, spin-polarised): 31 min on 16 vCPUs (Intel Xeon).", "Together these used 66 vCPU-hours."]}}